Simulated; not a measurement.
{"formula": "MgSnAsP", "space_group": "Cc", "property": "band gap", "method": {"name": "HSE06, without phonons or spin–orbit coupling, but for the values that name the coupling", "program": "dft", "known_error": "In our tests on 150 semiconductors to which it gave 1 to 4 eV, HSE06 missed the measured gap by 0.3 eV on average, and was up to about 1 eV too narrow in ionic ones."}, "notes": ["The change that spin–orbit coupling makes to the gap is from HSE06 made self-consistent with it."], "structure": {"cell": {"a": 8.455, "b": 8.457, "c": 7.181, "beta": 125.78}, "sites": [["Mg", "4a", 0, 0.1332, 0], ["Sn", "4a", 0.0102, 0.3784, 0.5001], ["As", "4a", 0.131, 0.1234, 0.7495], ["P", "4a", 0.1301, 0.3782, 0.2507]], "relaxed_in": "r²SCAN+rVV10", "starting_structure": "a calculated one from the Open Quantum Materials Database"}, "values": {"band_gap_eV": 1.69, "gap_type": "direct", "valence_top_at": "Γ", "conduction_bottom_at": "Γ", "least_direct_gap_eV": 1.69, "band_gap_with_spin_orbit_eV": 1.65, "least_direct_gap_with_spin_orbit_eV": 1.65}, "ground_state": {"method": "r²SCAN+rVV10", "program": "dft", "energy_above_hull_meV_per_atom": 2, "band_gap_eV": 1.37, "band_gap_with_spin_orbit_eV": 1.34, "magnetic_order": "none"}, "run_times": {"this_property": ["HSE06 single point with band energies (8 atoms, 75 k-points, bands at 3 k-points): 31 s on 16 vCPUs (AMD EPYC).", "HSE06 single point (8 atoms, 16 k-points): 6 s on 16 vCPUs (AMD EPYC).", "HSE06+SOC single point (8 atoms, 16 k-points): 32 s on 16 vCPUs (AMD EPYC).", "Together these used 18 vCPU-minutes."]}}